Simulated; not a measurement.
{"formula": "Cs2N2Te", "space_group": "R-3m", "property": "refractive index and optical absorption", "method": {"name": "r²SCAN+rVV10 by independent particles, moved to HSE06's gap, without excitons, local fields, phonons or spin–orbit coupling", "program": "dft", "known_error": "In our tests on 54 crystals with direct gaps over 1.2 eV, it missed the refractive index measured below the gap by 3% on average, while Abbe numbers were about a quarter too high, and absorption near the edge was often only half the measured."}, "notes": ["If p, d or f levels of Te form a band edge, spin–orbit coupling mixes them, which can brighten a weak or forbidden transition, though not one that parity forbids.", "The onsets share the error of HSE06's gap. In our tests on 150 semiconductors to which it gave 1 to 4 eV, HSE06 missed the measured gap by 0.3 eV on average, and was up to about 1 eV too narrow in ionic ones.", "Coordinates of k are in the reciprocal axes of the conventional cell.", "The remaining notes are on the crystal's structure and ground state.", "The gap in r²SCAN+rVV10 is typically 20 to 30% too narrow, by our tests.", "With spin–orbit coupling a gap in r²SCAN+rVV10 is usually too narrow, so it needn't be nearer the real one than the gap without."], "caution": "Some of these results are doubtful; see the notes after them.", "values": {"refractive_index_at_long_wavelengths": 2.06, "electronic_permittivity": 4.25, "refractive_index_at_589_nm": 2.4, "refractive_index_at_589_nm_by_polarisation": {"across c": 2.43, "along c": 2.35}, "birefringence_at_long_wavelengths": 0.009, "birefringence_at_589_nm": 0.074, "abbe_number": null, "onset_of_direct_absorption_at_1_per_μm_eV": 2.47, "onset_above_band_gap_eV": 0.19, "onset_of_direct_absorption_at_10_per_μm_eV": 2.57, "direct_absorption_at_589_nm_per_μm": 0, "efficiency_of_an_ideal_solar_cell_0.5_μm_thick_by_direct_absorption_percent": 10.3}, "structure": {"cell": {"a": 6.218, "c": 15.559}, "sites": [["Cs", "6c", 0, 0, 0.2485], ["N", "6c", 0, 0, 0.4646], ["Te", "3a", 0, 0, 0]], "relaxed_in": "r²SCAN+rVV10", "starting_structure": "a calculated one from the Alexandria database"}, "ground_state": {"method": "r²SCAN+rVV10", "program": "dft", "energy_above_hull_meV_per_atom": 0, "magnetic_order": "none"}, "notes_on_the_results": {"notes": ["Every transition is moved up by 0.77 eV, which makes the least direct gap 2.47 eV, as in HSE06. The band gap in HSE06 is 2.28 eV, and without phonons nothing is absorbed between the two.", "The transition across r²SCAN+rVV10's least direct gap, at the zone-boundary point k = (0, 0.5, 1), is weak: its Kane energy 2|p|²/m is 0.43 eV, as a mean over polarisations (0.65 across c and 0.00 along c). That is summed over the 2 transitions within about 0.03 eV of the lowest. The first transition at that point whose mean Kane energy is 1 eV or more lies 2.30 eV higher. But absorption is strong just above that gap, so the transition across the least direct gap doesn't describe the edge.", "The polarisations' onsets lie close together: their spread, from where one reaches 1 per μm to where all do, is 0.06 eV.", "Up to 9 eV, the mean ε₂, smoothed by 0.1 eV, has peaks of 9.5 at 2.8 eV, 6.6 at 5.7 eV and 5.1 at 6.9 eV.", "The mean index rises by 1.0634 from 656 to 486 nm, for an Abbe number of 1.3, which doesn't count, since the crystal absorbs at or near those wavelengths.", "Sunlight (AM1.5G) offers 9.2 mA/cm² above the band gap of 2.28 eV, of which a film 500 nm thick on a mirror, with no reflection at its front, absorbs 5.7 by direct transitions. With only the radiative loss of a perfect absorber with that gap, a film's efficiency would be 10.3%.", "Spin–orbit coupling, which is left out, narrows the least direct gap by 0.17 eV, and may move the onsets by as much."]}, "run_times": {"this_property": ["HSE06 single point with band energies (5 atoms, 4×4×4 k-mesh, bands at 1 k-point): 4 s on 16 vCPUs (AMD EPYC).", "r²SCAN+rVV10 single point with independent-particle optics (5 atoms, 98 k-points, 53 bands, k·p interpolation between the k-points): 28 s on 4 vCPUs (Intel Xeon).", "r²SCAN+rVV10 single point with independent-particle optics (5 atoms, 98 k-points, 1 k-point for the optics, 11 empty bands): 18 s on 4 vCPUs (Intel Xeon).", "Together these used 4.1 vCPU-minutes."]}}